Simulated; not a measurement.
{"formula": "HfAu4Al2", "space_group": "R-3m", "property": "optical response and colour of a metal", "method": {"name": "r²SCAN", "program": "dft", "known_error": "In our tests on 21 metals, its reflectance near 633 nm missed the measured one by 4 percentage points in the median, but by 19 to 28 in copper, TiN and AuAl₂, and in an earlier test by 38 in VN."}, "notes": ["The spectrum is that of independent particles, without local fields or spin–orbit coupling. The free electrons' damping isn't calculated, but taken as 0.1 eV. The transitions between bands are smeared by 0.1 eV, and their lifetimes, which would smooth peaks and dips, are left out.", "A reflectance is a flat surface's at normal incidence, and the colour is that of its mirror reflection in daylight. They and ε are means over polarisations. The film is free-standing and has that mean ε, and the sunlight is AM1.5G. The sphere is far smaller than the wavelength, and a value for a range is a mean over photon energy.", "r²SCAN puts the filled d bands of Au too high, so any transitions from them begin too low, in a true metal by some tenths of an eV.", "The lowest plasmon is taken as the first energy at which ε₁ rises through zero with an ε₂ under 2, or under 5 if that zero is sharp. The strongest peak of energy loss can lie far higher. Over 8 eV ε₁ often grazes zero, so the plasmon can be many eV wide, and another zero could have counted. Its energy hasn't been tested against measurement."], "values": {"unscreened_plasma_energy_of_free_electrons_eV": 5.49, "least_unscreened_plasma_energy_over_polarisations_eV": 4.93, "polarisation_of_plasmon_and_onset": "across c", "lowest_plasmon_eV": 12.44, "interband_onset_eV": null, "reflectance_percent": {"450 nm": 49, "550 nm": 52, "633 nm": 63, "650 nm": 66}, "permittivity_at_633_nm": {"ε1": -7.8, "ε2": 11}, "interband_ε2": {"0.5 eV": 128, "0.75 eV": 57, "1 eV": 34, "1.25 eV": 24, "1.5 eV": 16, "2 eV": 10, "3 eV": 10, "5 eV": 6.2}, "plasmonic_quality_−ε1/ε2_at_633_nm": 0.73, "colour_CIELAB": {"L*": 78, "a*": 3, "b*": 5, "C*": 6}, "sunlight_absorbed_by_an_opaque_piece_percent": 32, "daylight_through_a_10_nm_film_percent": 34, "width_of_hyperbolic_range_eV": 0.0, "absorption_of_a_small_sphere_in_water_um2_per_um3": {"400 to 700 nm": 22, "700 to 1350 nm": 3.9}, "mean_interband_ε2_from_800_to_2500_nm": 44}, "structure": {"cell": {"a": 4.345, "c": 23.311}, "sites": [["Hf", "3a", 0, 0, 0], ["Au", "6c", 0, 0, 0.1318], ["Au", "6c", 0, 0, 0.3929], ["Al", "6c", 0, 0, 0.2443]], "relaxed_in": "r²SCAN", "starting_structure": "a calculated one from the Alexandria database"}, "ground_state": {"method": "r²SCAN", "program": "dft", "energy_above_hull_meV_per_atom": 72, "magnetic_order": "none"}, "notes_on_the_results": {"notes": ["The free electrons' plasma energy is 5.49 eV (5.7 across c and 4.9 along c). The plasmon is given for light polarised across c, where the crystal conducts best. That polarisation's ε₁ first rises through zero at 3.69 eV, but with an ε₂ of 9.3 that is too damped to count as a plasmon. The lowest zero that is sharp, or has little loss, is the plasmon at 12.44 eV.", "For light polarised across c, the ε₂ of the transitions between bands is already over 1 at 0.3 eV, the lowest energy that is looked at, so no onset is given. A clear window, in which it stays under 1 just above the plasmon, is looked for only where the plasmon lies under 5 eV.", "The absorption of a small sphere of it in water has no strong, clear peak between 0.5 and 5 eV, but rises to 80 μm² per μm³ by 5 eV. The sphere's plasmon needs ε₁ near −3.5 and a small ε₂.", "From 3.69 eV to 4.07 eV, ε₁ is negative for one polarisation and positive for another, and that is the widest of several such stretches. But to count as hyperbolic it has to be larger in size than ε₂ in both, and no such range is 0.05 eV wide. Within that stretch it comes nearest at 3.96 eV, where ε is 0.42 + 10i across c and −2.5 + 7.6i along c."]}, "run_times": {"this_property": ["r²SCAN single point with independent-particle optics (7 atoms, 500 k-points, 98 bands, k·p interpolation between the k-points): 51 s on 4 vCPUs (AMD EPYC)."]}}